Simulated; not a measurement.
{"formula": "Pd7Cu4Zn", "space_group": "P-3m1", "property": "optical response and colour of a metal", "method": {"name": "r²SCAN", "program": "dft", "known_error": "In our tests on 21 metals, its reflectance near 633 nm missed the measured one by 4 percentage points in the median, but by 19 to 28 in copper, TiN and AuAl₂, and in an earlier test by 38 in VN."}, "notes": ["The spectrum is that of independent particles, without local fields or spin–orbit coupling. The free electrons' damping isn't calculated, but taken as 0.1 eV. The transitions between bands are smeared by 0.1 eV, and their lifetimes, which would smooth peaks and dips, are left out.", "A reflectance is a flat surface's at normal incidence, and the colour is that of its mirror reflection in daylight. They and ε are means over polarisations. The film is free-standing and has that mean ε, and the sunlight is AM1.5G. The sphere is far smaller than the wavelength, and a value for a range is a mean over photon energy.", "r²SCAN puts the filled d bands of Cu too high, so any transitions from them begin too low, in a true metal by some tenths of an eV.", "The lowest plasmon is taken as the first energy at which ε₁ rises through zero with an ε₂ under 2, or under 5 if that zero is sharp."], "structure": {"cell": {"a": 4.262, "c": 10.44}, "sites": [["Pd", "1a", 0, 0, 0], ["Pd", "2c", 0, 0, 0.2611], ["Pd", "2d", "1/3", "2/3", 0.1532], ["Pd", "2d", "1/3", "2/3", 0.4194], ["Cu", "2d", "1/3", "2/3", 0.6713], ["Cu", "2d", "1/3", "2/3", 0.9084], ["Zn", "1b", 0, 0, 0.5]], "relaxed_in": "r²SCAN", "starting_structure": "a calculated one from the Alexandria database"}, "values": {"unscreened_plasma_energy_of_free_electrons_eV": 4.23, "least_unscreened_plasma_energy_over_polarisations_eV": 3.88, "polarisation_of_plasmon_and_onset": "along c", "lowest_plasmon_eV": null, "interband_onset_eV": null, "reflectance_percent": {"450 nm": 54, "550 nm": 61, "633 nm": 64, "650 nm": 64}, "permittivity_at_633_nm": {"ε1": -9.1, "ε2": 18}, "interband_ε2": {"0.5 eV": 88, "0.75 eV": 54, "1 eV": 40, "1.25 eV": 32, "1.5 eV": 26, "2 eV": 17, "3 eV": 10, "5 eV": 6.3}, "plasmonic_quality_−ε1/ε2_at_633_nm": 0.5, "colour_CIELAB": {"L*": 82, "a*": 0, "b*": 6, "C*": 6}, "sunlight_absorbed_by_an_opaque_piece_percent": 35, "daylight_through_a_10_nm_film_percent": 27, "width_of_hyperbolic_range_eV": 0.0, "absorption_of_a_small_sphere_in_water_um2_per_um3": {"400 to 700 nm": 20, "700 to 1350 nm": 4.5}, "mean_interband_ε2_from_800_to_2500_nm": 44}, "ground_state": {"method": "r²SCAN", "program": "dft", "energy_above_hull_meV_per_atom": 40, "magnetic_order": "none"}, "notes_on_the_results": {"notes": ["The free electrons' plasma energy is 4.23 eV (3.9 across c and 4.9 along c). The plasmon is given for light polarised along c, where the crystal conducts best. That polarisation's ε₁ first rises through zero at 4.73 eV, but with an ε₂ of 5.7 that is too damped to count as a plasmon. That polarisation has no plasmon up to 24 eV.", "For light polarised along c, the ε₂ of the transitions between bands is already over 1 at 0.3 eV, the lowest energy that is looked at, so no onset is given.", "The absorption of a small sphere of it in water has no strong, clear peak between 0.5 and 5 eV, but rises to 71 μm² per μm³ by 5 eV. The sphere's plasmon needs ε₁ near −3.5 and a small ε₂.", "From 4.73 eV to 4.91 eV, ε₁ is negative for one polarisation and positive for another, and that is the widest of several such stretches. But to count as hyperbolic it has to be larger in size than ε₂ in both, and no such range is 0.05 eV wide. Within that stretch it comes nearest at 4.84 eV, where ε is −0.26 + 6.3i across c and 0.12 + 6.1i along c."]}, "run_times": {"this_property": ["r²SCAN single point with independent-particle optics (12 atoms, 450 k-points, 196 bands, k·p interpolation between the k-points): 4.7 min on 4 vCPUs (Intel Xeon)."]}}